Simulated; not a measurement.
{"formula": "TbCo4B4", "space_group": "P4_2/nmc", "property": "magnetic moments under pressure", "method": {"name": "r²SCAN, from cells of slightly less and more volume with the shape and atoms relaxed, at 0 K", "program": "our DFT code", "known_error": "In our tests of r²SCAN on three strongly magnetic metals, the net moment's fall with pressure was within 12% of the measured one in two of them, but three times too small in YFe₂, and in 29 crystals whose d ln m/d ln V was 1 or more, another meta-GGA found no magnetic order in half, and typically differed by a factor of two in the rest; none of those tests used our PAW files with 4f in the core."}, "notes": ["The remaining notes are on the crystal's structure and ground state.", "A real form can lie above another if it is made at high pressure or temperature. DFT can also misrank two forms, as r²SCAN puts rutile above anatase, and hcp Co above bcc.", "Tb is calculated as trivalent, with its 4f electrons held in the core, so their moment and levels are left out. Its PAW file is pslibrary's, regenerated with an added f projector that was set by agreement with VASP.", "r²SCAN puts the magnetic metals Cr, Fe and Co too low in energy beside many of their compounds, so one that has been made can seem unstable, most of all where that element is among its competing phases.", "r²SCAN can give a metal moments that are too large, or that the real one lacks, and can choose the wrong order."], "caution": "The crystal's structure or ground state is in some doubt; see the notes after the results.", "structure": {"origin_choice": 2, "cell": {"a": 4.998, "c": 6.935}, "sites": [["Tb", "2a", 0.75, 0.25, 0.75], ["Co", "8g", 0.25, 0.5045, 0.6158], ["B", "8g", 0.25, 0.0745, 0.9097]], "relaxed_in": "r²SCAN", "starting_structure": "a calculated one from the Materials Project"}, "values": {"log_moment_slope_with_log_volume": 2.44, "hydrostatic_bulk_modulus_GPa": 234}, "ground_state": {"method": "r²SCAN", "program": "our DFT code", "energy_above_hull_meV_per_atom": 16, "magnetic_order_without_4f_moments": "antiferromagnetic", "kind_of_order_is_decided_in_this_method": false}, "notes_on_the_results": {"notes": ["With 2% less and more volume (steps of 0.02 in ln V), and the shape and atoms relaxed, in the same magnetic order, the pressure changes by +4.89 and −4.48 GPa, which is a bulk modulus of 234 GPa. Each 1% of volume changes a by 0.34% and c by 0.32%.", "The integral of the spin density's size, which is 0.35 μB per atom, changes by −4.88% when squeezed and by +4.90% when stretched, so d ln m/d ln V is 2.44.", "The remaining notes are on the crystal's structure and ground state.", "The crystal lies 16 meV per atom above another structure of this formula, one built by analogy with a form of SmCo₄B₄, in space group P4_2/n.", "The magnetic order is undecided, since the lowest states are too close to rank with confidence.", "In its magnetic order, a distortion strains the crystal by up to 0.4% and shifts atoms by up to 0.04 Å, which is averaged out in the structure that is given."]}, "run_times": {"this_property": ["Our DFT code, r²SCAN relaxation in a fixed cell, 7 runs (36 atoms, 250 k-points, spin-polarised): from 90 s (3 steps) to 2.3 min (4 steps) on 16 vCPUs (AMD EPYC), summing to 13 min."]}}